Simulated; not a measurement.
{"formula": "Ce3Pm4YN8", "space_group": "R-3m", "property": "relaxed structure and formation energy", "method": {"name": "r²SCAN", "program": "our DFT code", "known_error": "On compounds of trivalent lanthanides with 4f in the core in our tests, it missed measured volumes by 1.5% and five formation enthalpies by 0.1 eV per atom on average. Its competing phases and elements may have used any of our builds. Put on one zero, their energies agreed within 0.13 meV per atom in nine of ten, but about one magnetic run in fifty ended in another state."}, "notes": ["A learned potential took the relaxation's first steps, and DFT finished it. No distortion of lower symmetry was looked for, except any that an order of spins or orbitals brings, so the crystal may be unstable against one.", "The hull is built from a list of measured and predicted phases of these elements, in the same method. Most of those were relaxed by a learned potential and then loosely by DFT, which in a few left the potential's cell as it was.", "The density takes Pm's mass number as 145.", "The states at the Fermi level are averaged over about 0.1 eV.", "A label such as Pm1 counts that element's sites, in the structure's order.", "Our list of phases has no other structure of this formula, so none was compared.", "Pm is calculated as trivalent, with its 4f electrons held in the core, so their moment and levels are left out. Its PAW file is pslibrary's, regenerated with an added f projector that was set by agreement with VASP.", "Holding 4f in the core leaves false steps in formation energy from one lanthanide to the next. The energy above the hull mostly cancels these steps. r²SCAN leaves the 4f electron of trivalent Ce at the Fermi level, which can make an insulator a metal. A partly filled 4f shell has several states in r²SCAN, and a calculation can end in one that is up to 0.1 eV per atom above the lowest. A frozen 4f shell overstates the lanthanides' contraction.", "Promethium has no stable isotope, so this crystal is radioactive.", "r²SCAN can give a metal moments that are too large, or that the real one lacks, and can choose the wrong order.", "The moment on Ce is the spin alone, without the orbital moment, which opposes the spin and is usually larger."], "caution": "Some of these results are doubtful; see the notes after them.", "structure": {"cell": {"a": 7.154, "c": 17.543}, "sites": [["Ce", "9d", 0.5, 0, 0.5], ["Pm", "3a", 0, 0, 0], ["Pm", "9e", 0.5, 0, 0], ["Y", "3b", 0, 0, 0.5], ["N", "6c", 0, 0, 0.2477], ["N", "18h", 0.167, 0.833, 0.0865]], "relaxed_in": "r²SCAN", "before_relaxation": {"source": "a calculated one from the Alexandria database", "space_group": "R-3m", "cell": {"a": 7.147, "c": 17.515}, "sites": [["Ce", "9d", 0.5, 0, 0.5], ["Pm", "3a", 0, 0, 0], ["Pm", "9e", 0.5, 0, 0], ["Y", "3b", 0, 0, 0.5], ["N", "6c", 0, 0, 0.2462], ["N", "18h", 0.1657, 0.8343, 0.0876]]}}, "values": {"formation_energy_eV_per_atom": -1.725, "energy_above_hull_meV_per_atom": 6, "band_gap_eV": 0.0, "states_at_fermi_level_per_eV_per_atom": 0.44, "unenhanced_sommerfeld_coefficient_mJ_per_K2_per_mol_of_atoms": 1.04, "density_g_per_cm3": 7.7, "volume_Å3_per_atom": 16.2, "magnetic_order_without_the_4f_moments_of_Pm": "antiferromagnetic", "kind_of_order_is_decided_in_this_method": false, "net_moment_without_the_4f_moments_of_Pm_μB_per_formula_unit": 0.0, "dimensions_of_bonding": 3, "is_polar": false, "nearest_neighbours_Å": {"Ce–N": 2.5, "Y–N": 2.5, "Pm–N": 2.55}, "neighbours": {"Ce": "6 N (4 at 2.50 and 2 at 2.51 Å), 4 Ce at 3.58 Å, 2 Y at 3.58 Å and 6 Pm at 3.58 Å [CeN₆ octahedron]", "Pm1": "6 N at 2.57 Å, 6 Pm at 3.58 Å and 6 Ce at 3.58 Å [PmN₆ octahedron]", "Pm2": "6 N (2 at 2.55 and 4 at 2.56 Å), 6 Pm at 3.58 Å, 4 Ce at 3.58 Å and 2 Y at 3.58 Å [PmN₆ octahedron]", "Y": "6 N at 2.50 Å, 6 Ce at 3.58 Å and 6 Pm at 3.58 Å [YN₆ octahedron]", "N1": "3 Ce at 2.51 Å and 3 Pm at 2.55 Å", "N2": "1 Y at 2.50 Å, 2 Ce at 2.50 Å and 3 Pm (2 at 2.56 and 1 at 2.57 Å)"}, "lowest_mixture_of_other_formulas": [{"formula": "CePmN2", "space_group": "R-3m", "share_of_atoms": 0.5, "formation_energy_eV_per_atom": -1.7, "structure_is_by_analogy": true}, {"formula": "CePm2N3", "space_group": "C2/c", "share_of_atoms": 0.375, "formation_energy_eV_per_atom": -1.697, "structure_is_from": "Alexandria"}, {"formula": "YN", "space_group": "Fm-3m", "share_of_atoms": 0.125, "formation_energy_eV_per_atom": -1.959, "structure_is_from": "the Materials Project"}], "energy_above_that_mixture_meV_per_atom": 6}, "notes_on_the_results": {"notes": ["Through its 6 N, Ce shares edges with 4 Ce, 6 Pm and 2 Y, and corners with 6 Pm. Through its 6 N, Pm1 shares edges with 6 Ce and 6 Pm, and corners with 6 Y. Through its 6 N, Pm2 shares edges with 4 Ce, 6 Pm and 2 Y, and corners with 6 Ce. Through its 6 N, Y shares edges with 6 Ce and 6 Pm, and corners with 6 Pm.", "The formation energy is relative to fcc Ce, double hcp Pm, hcp Y (ferromagnetic in r²SCAN, unlike the real metal; the moments lower that metal by about 40 meV per Y atom) and N₂ molecules.", "The magnetic order is undecided, since the lowest states are too close to rank with confidence."]}, "run_times": {"relaxation_and_ground_state": ["The learned potential PET-OMat, first guess at the structure, which DFT may not use (16 atoms): 10 s on 4 vCPUs (AMD EPYC).", "Our DFT code, r²SCAN single point, 4 runs (16 atoms): from 18 s (5×5×5 k-mesh, light settings) to 33 s (128 k-points, spin-polarised, light settings) on 4 vCPUs (Intel Xeon), summing to 1.8 min.", "Our DFT code, r²SCAN single point, 11 runs (spin-polarised): from 18 s (16 atoms, 5×5×5 k-mesh, light settings) to 1.8 min (64 atoms, 64 k-points, light settings) on 16 vCPUs (Intel Xeon), summing to 9.7 min.", "Our DFT code, r²SCAN relaxation (16 atoms, 196 k-points, spin-polarised, 6 steps): 25 s on 16 vCPUs (Intel Xeon).", "Our DFT code, r²SCAN single point with band energies (32 atoms, 512 k-points, bands at 68 k-points, spin-polarised): 1.9 min on 16 vCPUs (Intel Xeon).", "Together these used 3.4 vCPU-hours."]}}